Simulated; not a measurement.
{"formula": "Ni2Si", "space_group": "P-62m", "property": "relaxed structure and formation energy", "method": {"name": "r²SCAN", "program": "dft", "known_error": "On alloys and other crystals with few anions or none in our tests, it missed measured formation enthalpies by 0.05 eV per atom and volumes by 1.5% on average. Its competing phases and elements may have used one too. Put on one zero, their energies agreed within 0.13 meV per atom in nine of ten, but about one magnetic run in fifty ended in another state."}, "notes": ["A learned potential took the relaxation's first steps, and DFT finished it. No distortion of lower symmetry was looked for, except any that an order of spins or orbitals brings, so the crystal may be unstable against one.", "The hull is built from a list of measured and predicted phases of these elements, in the same method. Most of those were relaxed by a learned potential and then loosely by DFT, which in a few left the potential's cell as it was.", "In our tests the cohesive energies of 22 transition metals missed by 0.4 eV per atom on average, and a compound carries its elements' errors in proportion.", "The states at the Fermi level are averaged over about 0.1 eV.", "A label such as Ni1 counts that element's sites, in the structure's order.", "The formation energy is relative to ferromagnetic fcc Ni and diamond Si."], "values": {"formation_energy_eV_per_atom": -0.527, "energy_above_hull_meV_per_atom": 0, "cohesive_energy_eV_per_atom": 5.18, "band_gap_eV": 0.0, "states_at_fermi_level_per_eV_per_atom": 0.3, "unenhanced_sommerfeld_coefficient_mJ_per_K2_per_mol_of_atoms": 0.71, "density_g_per_cm3": 7.51, "volume_Å3_per_atom": 10.72, "magnetic_order": "none", "dimensions_of_bonding": 3, "is_polar": false, "nearest_neighbours_Å": {"Ni–Si": 2.28}, "neighbours": {"Ni1": "5 Si (1 at 2.39 and 4 at 2.43 Å) and 8 Ni (2 at 2.55, 4 at 2.57 and 2 at 2.76 Å)", "Ni2": "4 Si at 2.28 Å and 8 Ni (2 at 2.55, 4 at 2.57 and 2 at 2.76 Å)", "Si1": "9 Ni (6 at 2.28 and 3 at 2.39 Å)", "Si2": "9 Ni (3 at 2.28 and 6 at 2.43 Å)"}, "shortest_distances_of_other_pairs_Å": {"Si–Si": 2.76}, "lowest_mixture_of_other_formulas": [{"formula": "Ni5Si2", "space_group": "P6_3cm", "share_of_atoms": 0.583, "formation_energy_eV_per_atom": -0.472, "structure_is_by_analogy": true}, {"formula": "Ni3Si2", "space_group": "Cmcm", "share_of_atoms": 0.417, "formation_energy_eV_per_atom": -0.504, "structure_is_from": "the Materials Project"}], "energy_above_that_mixture_meV_per_atom": -42}, "measured": ["Measured on Ni2Si (Pnma): band gap 0 eV (metallic, no gap).", "Measured on Ni2Si (orthorhombic, Pnma): density 7.4 g/cm³ (298 K).", "Measured on Ni2Si (orthorhombic, Pnma): density 7.23 g/cm³.", "Measured on Ni2Si (anti-PbCl2 type, low-temperature form, Pnma): formation enthalpy -132 kJ/mol (298 K).", "Measured on Ni2Si (δ, orthorhombic, Pnma): formation enthalpy -33.6 kcal/mol.", "Measured on Ni2Si (Pnma): formation enthalpy -141 kJ/mol (thermochemical value of Oelsen and Samson-Himmelstjerna).", "Measured on SiNi2 (P63/mmc): volume 10.51 Å³/atom (diffraction).", "Measured on SiNi2 (P63/mmc): volume 10.22 Å³/atom (diffraction)."], "structure": {"cell": {"a": 6.357, "c": 2.757}, "sites": [["Ni", "3f", 0.3764, 0, 0], ["Ni", "3g", 0.714, 0, 0.5], ["Si", "1a", 0, 0, 0], ["Si", "2d", "1/3", "2/3", 0.5]], "relaxed_in": "r²SCAN", "before_relaxation": {"source": "a calculated one from the Open Quantum Materials Database", "space_group": "P-62m", "cell": {"a": 6.382, "c": 2.807}, "sites": [["Ni", "3f", 0.3777, 0, 0], ["Ni", "3g", 0.7152, 0, 0.5], ["Si", "1a", 0, 0, 0], ["Si", "2d", "1/3", "2/3", 0.5]]}}, "notes_on_the_results": {"notes": ["Another structure of this formula, a measured one (COD 2310985) in space group Pnma, lies 2 meV per atom below the crystal, which counts as a tie, and has nearly the same volume.", "No lower state came from starting with parallel spins.", "Its electrons could fill whole bands, but these overlap the next by at least 1.19 eV."]}, "run_times": {"relaxation_and_ground_state": ["The learned potential PET-OMat, first guess at the structure, which DFT may not use (9 atoms): 6 s on 4 vCPUs (Intel Xeon).", "r²SCAN single point, 5 runs (9 atoms): from 9 s (468 k-points, light settings) to 15 s (1,152 k-points) on 4 vCPUs (AMD EPYC), summing to 61 s.", "r²SCAN relaxation (9 atoms, 468 k-points, 6 steps): 17 s on 4 vCPUs (AMD EPYC).", "r²SCAN single point with band energies (9 atoms, 504 k-points, bands at 228 k-points): 25 s on 4 vCPUs (AMD EPYC).", "Together these used 7.3 vCPU-minutes."]}}